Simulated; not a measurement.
{"series": "As in place of C at the dislocations of diamond", "what_changes": "the dislocation", "about": "These values are gathered from the members' own records, and the series may have further members that aren't given here. A pair of members is compared in the methods that have both. The methods disagree on it if two put it in opposite orders, each by more than any stated margin, and it's otherwise too close to tell if one is within that margin. Signs are counted likewise. A percentage is null where the mean size is within the margin. Agreement between methods doesn't show that they're right.", "quantities": [{"quantity": "the binding energy at the best place found, with the Fermi level at mid-gap unless a note says otherwise, in eV (positive for attraction)", "methods_and_checks": ["Plane-wave PAW DFT, on periodic arrays of dislocations 1 to 4 nm apart. r²SCAN relaxed the structures, and the other methods are single points. This kind of calculation missed its small check against measurements. In Si, r²SCAN binds neutral O 44% and neutral B 90% more strongly than measured, and neutral Au 53% more weakly, though measurements average over sites. A weaker check of sites, mostly against images of nitride alloys, passed with 9 of 10: in eight cases in GaN, AlN and diamond (four from one experiment) r²SCAN puts the solute on the observed side of the core, as its size alone would, and in GaN it picks the dislocation that gathers more Al, but not the one that gathers more Mg. Binding energies in other hosts, and the charge levels, are unchecked."], "members": [{"member": "30° Shockley partial", "note": "Its charge is +1 at the core and +1 in the perfect crystal.", "r²SCAN": 1.91, "HSE06": 1.93, "dielectric-dependent r²SCAN hybrid": 1.94}, {"member": "90° Shockley partial (double period)", "note": "Its charge is +1 at the core and +1 in the perfect crystal.", "r²SCAN": 2.87, "HSE06": 2.88, "dielectric-dependent r²SCAN hybrid": 2.9}, {"member": "Frank partial of interstitial type", "note": "Its charge is 0 at the core and +1 in the perfect crystal.", "r²SCAN": 4.07, "HSE06": 3.78, "dielectric-dependent r²SCAN hybrid": 4.06}, {"member": "perfect 60° dislocation (glide set)", "note": "Its charge is 0 at the core and +1 in the perfect crystal.", "r²SCAN": 4.76, "HSE06": 4.53, "dielectric-dependent r²SCAN hybrid": 4.72}, {"member": "Lomer edge dislocation", "note": "Its charge is +1 at the core and +1 in the perfect crystal. Its record lists doubts.", "r²SCAN": 4.98, "HSE06": 4.99, "dielectric-dependent r²SCAN hybrid": 5.03}], "agreement": {"margin": 0.03, "all methods": {"on_each_member's_sign": {"agree": 5, "disagree": 0}, "on_each_pair's_order": {"agree": 10, "disagree": 0}}, "HSE06 against r²SCAN": {"on_each_member's_sign": {"agree": 5, "disagree": 0}, "on_each_pair's_order": {"agree": 10, "disagree": 0}, "mean_difference": -0.096, "mean_absolute_difference_as_percent_of_the_mean_size": 3.0, "mean_absolute_difference_in_changes_between_members_as_percent_of_their_mean_size": 10.7}, "dielectric-dependent r²SCAN hybrid against r²SCAN": {"on_each_member's_sign": {"agree": 5, "disagree": 0}, "on_each_pair's_order": {"agree": 10, "disagree": 0}, "mean_difference": 0.012, "mean_absolute_difference_as_percent_of_the_mean_size": 0.9, "mean_absolute_difference_in_changes_between_members_as_percent_of_their_mean_size": 2.7}}}]}